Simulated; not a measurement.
{"formula": "Co8RhS8", "space_group": "Fm-3m", "property": "dilute substitutional solute", "of": {"solute": "Mn"}, "method": {"name": "r²SCAN supercell, relaxed in a fixed cell and corrected for its strain", "program": "dft", "known_error": "In pure non-magnetic metals, plain r²SCAN missed 22 measured heats of solution by 0.13 eV on average and up to 0.5, 32 changes of volume by 0.6 Å³ and up to 3.8, with transition metals' the worst, and 18 bindings with a vacancy by 0.07 eV and up to 0.2, and all three heats at saturation were 0.3 to 0.7 eV too high; no compound was checked; no magnet was checked in this functional."}, "notes": ["One atom of Mn took the place of one of Co or Rh or S in an antiferromagnetic supercell of 68 atoms that repeats every 9.8 Å, and the atoms were relaxed in the fixed cell. Each of four unlike sites was calculated.", "An element's sites are numbered in the order in which the structure lists them.", "The remaining notes are on the crystal's structure and ground state.", "r²SCAN puts the magnetic metals Cr, Fe and Co too low in energy beside many of their compounds, so this crystal's energy above the hull may be too high."], "caution": "Some of these results are doubtful; see the notes after them.", "values": {"heat_of_solution_from_its_element_eV": null, "heat_of_solution_at_saturation_eV": null, "change_of_volume_Å3_per_solute_atom": null}, "structure": {"cell": {"a": 9.83}, "sites": [["Co", "32f", 0.3739, 0.3739, 0.3739], ["Rh", "4a", 0, 0, 0], ["S", "8c", 0.25, 0.25, 0.25], ["S", "24e", 0.2438, 0, 0]], "relaxed_in": "r²SCAN", "starting_structure": "a calculated one from the Materials Project"}, "ground_state": {"method": "r²SCAN", "program": "dft", "energy_above_hull_meV_per_atom": 12, "magnetic_order": "antiferromagnetic", "kind_of_order_is_decided_in_this_method": false}, "notes_on_the_results": {"notes": ["Those differ slightly, which adds to the error of any difference between the runs, and can by itself fail a check.", "With the Mn on S2, which might be the cheapest site, the cell gave no energy. The calculation didn't finish. With the Mn on Co, a check fails. It changes the moments of atoms over 5.3 Å away by up to 0.9 μB, so the supercell has left the crystal's magnetic state. So the numbers below are only as calculated, and none counts as a value.", "Its heat of solution on Co is −0.27 eV, counted from antiferromagnetic δ-Mn (space group Im-3m, lower in r²SCAN than its usual form), so dissolving it gives off heat. That is for the growth of the host that favours the solute most, with a chemical potential, counted from the element at 0 K, of 0.00 eV for Co, in equilibrium with elemental Co. The heat would be 0.72 eV on Rh, 2.85 eV on S2 and 3.27 eV on S1, in the growth that favours each. At saturation the heat on Co is 0.95 eV, with chemical potentials, counted from the elements at 0 K, of −1.22 eV for Mn and 0.00 eV for Co, in equilibrium with solid CoS from our own calculations and solid MnS from the Materials Project. That heat depends on how stable solid CoS really is, for which only a predicted structure was used. The higher the heat at saturation, the less dissolves.", "With the Mn on Co, relaxing moves the nearest atoms: 4 S by 0.04 to 0.21 Å outwards; 3 Co by 0.03 Å outwards. The Mn ends 0.11 Å off the site, and as nearest neighbours has 4 S at 2.21 to 2.26 Å and 3 Co at 2.57 Å. By the cell's stress and the host's bulk modulus, each atom of Mn would swell the crystal by 9.6 Å³, or 68% of a mean atom's volume. For the fixed cell's strain, 0.02 eV has been taken off its energy there. For a large misfit, larger cells changed the heats by up to 0.2 eV in our three tests, and may change them by more. The Mn has a moment of 3.06 μB. A real solute's may fluctuate or be screened, which this calculation can't show, and its size and heat depend on it. The cell has a net moment of 1.75 μB, along the solute's.", "On Rh the Mn would change the volume by +8.7 Å³, has a moment of 3.56 μB, and has 6 S at 2.43 Å.", "With the Mn on S2, a check fails. It changes the moments of atoms over 5.3 Å away by up to 0.3 μB, so the supercell has left the crystal's magnetic state. With the Mn on S1, a check fails. It changes the moments of atoms over 5.4 Å away by up to 0.3 μB, so the supercell has left the crystal's magnetic state. That bears only on a much dearer site's figure.", "No site between the atoms was calculated. Each cell that gave an energy was relaxed again after the Mn had been pushed 0.3 Å off its place, so that no symmetry could hold it. That relaxation gained 0.02 eV for the lone Mn on S1, but a later run or check failed there, so the results above leave that out. A lower form may still have been missed. Zero-point motion and the entropy of vibrations are left out.", "The remaining notes are on the crystal's structure and ground state.", "The magnetic order is undecided, since the lowest states are too close to rank with confidence. DFT often gives a metal weak moments that the real one lacks, so this one's may not be real."]}, "run_times": {"this_property": ["Choice of a supercell: 2 s on 16 vCPUs (AMD EPYC).", "r²SCAN single point, 21 runs (spin-polarised): from 25 s (17 atoms, 600 k-points) to 34 min (68 atoms, 150 k-points) on 16 vCPUs (AMD EPYC), summing to 2.1 h.", "r²SCAN relaxation in a fixed cell, 14 runs (68 atoms, 3×3×3 k-mesh, spin-polarised): from 72 s (4 steps) to 22 min (11 steps) on 16 vCPUs (AMD EPYC), summing to 85 min.", "r²SCAN single point, with its SCF unconverged (68 atoms, 3×3×3 k-mesh, spin-polarised): 32 min on 16 vCPUs (AMD EPYC).", "r²SCAN single point (68 atoms, 3×3×3 k-mesh, spin-polarised): 1.7 h on 32 vCPUs (Intel Xeon).", "r²SCAN relaxation in a fixed cell, with its SCF unconverged (68 atoms, 3×3×3 k-mesh, spin-polarised): 23 min on 16 vCPUs (AMD EPYC).", "r²SCAN relaxation in a fixed cell, unfinished (68 atoms, 3×3×3 k-mesh, spin-polarised): 5.0 h on 32 vCPUs (AMD EPYC).", "Together these used 283 vCPU-hours.", "Its runs, timed or not, include those on the perfect crystal, but not any shared ones behind its elements' energies and its competing phases."]}}